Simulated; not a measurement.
{"formula": "BiCdSe2I", "space_group": "C2/m", "property": "refractive index and optical absorption", "method": {"name": "r²SCAN+rVV10 by independent particles, moved to HSE06's gap, without excitons, local fields, phonons or spin–orbit coupling", "program": "dft", "known_error": "In our tests on 54 crystals with direct gaps over 1.2 eV, it missed the refractive index measured below the gap by 3% on average, while Abbe numbers were about a quarter too high, and absorption near the edge was often only half the measured."}, "notes": ["If p, d or f levels of Bi and I form a band edge, spin–orbit coupling mixes them, which can brighten a weak or forbidden transition, though not one that parity forbids, and can shrink the spread between polarisations.", "The onsets share the error of HSE06's gap. In our tests on 56 compounds of Tl, Pb or Bi, HSE06 without spin–orbit coupling missed the measured gap by 0.5 eV on average, and was usually too wide.", "Coordinates of k are in the reciprocal axes of the conventional cell.", "The remaining notes are on the crystal's structure and ground state.", "Without spin–orbit coupling, the gap in r²SCAN+rVV10 of a compound of Pb, Bi or Po can be far wider than the real one, as it is in PbTe and Bi₂Te₃.", "With spin–orbit coupling a gap in r²SCAN+rVV10 is usually too narrow, so it needn't be nearer the real one than the gap without."], "caution": "Some of these results are doubtful; see the notes after them.", "values": {"refractive_index_at_long_wavelengths": 3.1, "electronic_permittivity": 9.59, "refractive_index_at_589_nm": 3.66, "refractive_index_at_589_nm_by_polarisation": {"at 39° from c": 3.33, "at 40° from a": 3.78, "along b": 3.86}, "birefringence_at_long_wavelengths": 0.305, "birefringence_at_589_nm": 0.525, "abbe_number": null, "onset_of_direct_absorption_at_1_per_μm_eV": 2.27, "onset_above_band_gap_eV": 0.24, "onset_of_direct_absorption_at_10_per_μm_eV": 2.64, "direct_absorption_at_589_nm_per_μm": 0.026, "efficiency_of_an_ideal_solar_cell_0.5_μm_thick_by_direct_absorption_percent": 15.4}, "structure": {"cell": {"a": 13.636, "b": 4.193, "c": 10.19, "beta": 91.44}, "sites": [["Bi", "4i", 0.2846, 0, 0.1874], ["Cd", "2a", 0, 0, 0], ["Cd", "2c", 0, 0, 0.5], ["Se", "4i", 0.0795, 0, 0.7582], ["Se", "4i", 0.3578, 0, 0.9419], ["I", "4i", 0.3602, 0, 0.5754]], "relaxed_in": "r²SCAN+rVV10", "starting_structure": "a calculated one from the Materials Project"}, "ground_state": {"method": "r²SCAN+rVV10", "program": "dft", "energy_above_hull_meV_per_atom": 3, "magnetic_order": "none"}, "notes_on_the_results": {"notes": ["Every transition is moved up by 0.35 eV, which makes the least direct gap 2.07 eV, as in HSE06. The band gap in HSE06 is 2.03 eV, and without phonons nothing is absorbed between the two.", "The transition across r²SCAN+rVV10's least direct gap, at the zone-boundary point k = (1, 0, 0), is forbidden or nearly so: its Kane energy 2|p|²/m is under 0.01 eV. The first transition at that point whose mean Kane energy is 1 eV or more lies 0.46 eV higher.", "Some polarisation reaches 1 per μm at 2.22 eV, and at 2.46 eV all of them do, a spread of 0.24 eV. The first polarisation lies at 28° from c and the last along b, 90° apart.", "Up to 9 eV, the mean ε₂, smoothed, has peaks of 21 at 3.6 eV and 5.1 at 7.4 eV.", "Light of 589 nm lies above the direct gap, so the index there is the real part of a complex one, which we haven't tested and which can change fast with the wavelength. The mean index rises by 0.7272 from 656 to 486 nm, for an Abbe number of 3.7, which doesn't count, since the crystal absorbs at or near those wavelengths.", "Sunlight (AM1.5G) offers 14.0 mA/cm² above the band gap of 2.03 eV, of which a film 500 nm thick on a mirror, with no reflection at its front, absorbs 9.7. With only the radiative loss of a perfect absorber with that gap, a film's efficiency would be 15.4%.", "Spin–orbit coupling, which is left out, narrows the least direct gap by 0.42 eV, and may move the onsets by as much. The absorption at 589 nm could then be much stronger. A solar cell's efficiency could be far from this one."]}, "run_times": {"this_property": ["HSE06 single point with band energies (10 atoms, 48 k-points, bands at 6 k-points): 41 s on 16 vCPUs (AMD EPYC).", "r²SCAN+rVV10 single point with independent-particle optics, 2 runs (10 atoms, 60 k-points): 50 s (1 k-point for the optics, 20 empty bands) and 15 min (52 empty bands) on 4 vCPUs (AMD EPYC).", "Together these used 73 vCPU-minutes."]}}